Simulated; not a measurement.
{"formula": "Y4ZnSe3", "space_group": "I4/mmm", "property": "electric field gradients and quadrupole couplings", "method": {"name": "r²SCAN", "program": "dft", "known_error": "In our tests on 74 crystals, 83 quadrupole couplings of various elements lay typically 10% from the measured ones, and within 25% four times in five, though small ones can be far off."}, "notes": ["The gradients are for atoms at rest. Vzz is the tensor's principal value of largest size. A coupling is the size of eQVzz/h, for the isotope's tabulated quadrupole moment Q (Stone, IAEA, INDC(NDS)-0833, 2021). A site's number counts its element's sites in the structure's order."], "caution": "Some of these results are doubtful; see the notes after them.", "values": {"sites": {"Y1": {"Vzz_1e21_V_per_m2": -5.23, "asymmetry": 0.11}, "Y2": {"Vzz_1e21_V_per_m2": -3.69, "asymmetry": 0.0}, "Zn": {"Vzz_1e21_V_per_m2": 1.54, "asymmetry": 0.0, "Vzz_axis": "along c (towards a neighbouring Y)", "isotope": "67Zn", "quadrupole_coupling_size_MHz": 4.53, "highest_NQR_line_MHz": 1.36}, "Se1": {"Vzz_1e21_V_per_m2": 5.53, "asymmetry": 0.0}, "Se2": {"Vzz_1e21_V_per_m2": -3.14, "asymmetry": 0.0}}}, "structure": {"cell": {"a": 5.793, "c": 11.573}, "sites": [["Y", "4c", 0, 0.5, 0], ["Y", "4e", 0, 0, 0.2472], ["Zn", "2a", 0, 0, 0], ["Se", "2b", 0, 0, 0.5], ["Se", "4d", 0, 0.5, 0.25]], "relaxed_in": "r²SCAN", "starting_structure": "a calculated one from the Alexandria database"}, "ground_state": {"method": "r²SCAN", "program": "dft", "energy_above_hull_meV_per_atom": 13, "magnetic_order": "none"}, "notes_on_the_results": {"notes": ["At Zn, a coarser mesh of k-points changes the gradient by 13%.", "At Y1, Y2, Se1 and Se2, a coarser mesh of k-points may change the gradient by up to a quarter, or by 0.04 × 10²¹ V/m² where it is small."]}, "run_times": {"this_property": ["r²SCAN single point with electric field gradients (8 atoms, 2,025 k-points): 20 s on 16 vCPUs (AMD EPYC).", "r²SCAN single point with electric field gradients (8 atoms, 972 k-points): 23 s on 4 vCPUs (AMD EPYC).", "Together these used 6.9 vCPU-minutes."]}}